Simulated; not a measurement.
{"formula": "TlBa2NpF8", "space_group": "I-4m2", "property": "magnetic ground state among collinear orders", "method": {"name": "r²SCAN", "program": "dft", "known_error": "On compounds of Ce, Yb and the actinides in our tests, it told rightly whether a magnet has a net moment or is an antiferromagnet in 29 of 41, and gave moments to 30 of 43 that have no magnetic order."}, "notes": ["The moments are spins alone, and a site's is that within a sphere whose radius is about 0.4 of its atom's shortest bond.", "The values with spin–orbit coupling rest on a further run, with no atom moved and the spins started along c. All the others leave it out. A small change in an actinide's spin doesn't show that the coupling matters little.", "A partly filled 5f shell has several states in r²SCAN, and a calculation can end in one that is up to 0.1 eV per atom above the lowest, with another gap and another ranking of the magnetic orders.", "The moments on neptunium are the spins alone, without the orbital moment, which opposes the spin and is usually as large or larger. The real moments on neptunium, and their order, may be quite different, or they may vanish.", "The fillings of the 5f orbitals in these states weren't compared, so some of the difference between them may not be a coupling of the spins.", "r²SCAN puts the filled 5f levels of neptunium too high and the empty ones too low, so the real gap may be much wider than r²SCAN's, as it was by 1.5 to 2 eV in our tests of three dioxides.", "With spin–orbit coupling a gap in r²SCAN is usually too narrow, so it needn't be nearer the real one than the gap without."], "caution": "Some of these results are doubtful; see the notes after them.", "structure": {"cell": {"a": 6.064, "c": 12.343}, "sites": [["Tl", "2a", 0, 0, 0], ["Ba", "2b", 0, 0, 0.5], ["Ba", "2c", 0, 0.5, 0.25], ["Np", "2d", 0, 0.5, 0.75], ["F", "16j", 0.2245, 0.2578, 0.6376]], "relaxed_in": "r²SCAN", "starting_structure": "a calculated one from the Alexandria database"}, "values": {"magnetic_order": "antiferromagnetic", "kind_of_order_is_decided_in_this_method": true, "net_moment_μB_per_formula_unit": 0.0, "site_moments_μB": {"Np": [3.54, -3.54]}, "with_spin_orbit": {"sizes_of_spin_moments_μB": {"Np": 3.42}}, "without_it_on_the_same_k_points": {"sizes_of_spin_moments_μB": {"Np": 3.54}}, "list_of_orders_from_another_structure_or_filling": [{"order": "the ground state's order (spins opposed in all of the Np–Np pairs at 6.05 Å, none at 6.08 Å and half at 7.51 Å)", "energy_meV_per_magnetic_atom": -100}, {"order": "spins opposed in none of the Np–Np pairs at 6.05 Å, none at 6.08 Å and all at 7.51 Å", "energy_meV_per_magnetic_atom": -0.2}, {"order": "parallel spins", "energy_meV_per_magnetic_atom": 0}, {"order": "spins opposed in all of the Np–Np pairs at 6.05 Å, all at 6.08 Å and half at 7.51 Å", "energy_meV_per_magnetic_atom": 0.1}]}, "ground_state": {"method": "r²SCAN", "program": "dft", "energy_above_hull_meV_per_atom": 28}, "notes_on_the_results": {"notes": ["By their coarse meshes of k-points, the list's energies can be several meV off.", "The runs in the list of orders had another structure, spin state or filling of the orbitals than the ground state, so their energies don't measure the coupling of its spins.", "Spins are opposed in half of the Np–Np pairs at 6.06 Å and in half at 7.51 Å. The spins form alternating (101) layers, 5.4 Å apart. With its spins parallel, the net moment is 4.00 μB per formula unit, which counts the spin outside the spheres too.", "This is the lowest state found from 11 collinear starts. The list's distances and energies, per Np, are from rougher runs with fewer k-points, on one structure close to the final one. With the two compared states relaxed and with the full k-points, this state lies 103 meV per Np below parallel spins. The list leaves out further states, from +0.2 up.", "Parallel spins gain 462 meV per Np on leaving the crystal's symmetry, under which the electrons share a degenerate level's orbitals equally. That comes from filling some of those orbitals rather than others, together with the distortion, and mostly from the filling if the atoms hardly move. The comparison of the orders allows for it.", "Spin–orbit coupling, which the search of orders leaves out, splits an f shell's levels by itself, so the real crystal may gain nothing by distorting.", "A distortion to a lower symmetry strains the crystal by up to 0.3% and shifts atoms by up to 0.02 Å, which is averaged out in the structure that is given."]}}